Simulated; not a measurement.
{"film": "amorphous InGaZnO₄ of low density (5.24 g/cm³)", "defect": "one added F", "series": "Added F atoms in amorphous InGaZnO₄ of low density (5.24 g/cm³), from site to site", "method": "Plane-wave PAW DFT in our DFT code, at the one k-point (¼, ¼, ¼) and at the film's own fixed lattice. r²SCAN found the structures, with the middle of a smooth cutoff at 330 eV in the searches and then at 540 eV. HSE06, DD-PBE0 and HISS are single points at those structures, at 510 eV. DD-PBE0 has 1/ε∞ = 0.307 of exact exchange, by the film's calculated ε∞, and HISS is a double range-separated hybrid. An even number of electrons was relaxed without spin, and then tested for a lower magnetic state in r²SCAN, but not in the hybrids. \"HSE06, relaxed\" is no single point, but has each structure converged again in HSE06. At each charge DFT relaxed starting structures about the site. Where a first round of those gave a form of the wanted sort, with an even number of electrons, a learned potential proposed more. The lowest form of that sort was taken, which needn't be the lowest in the cell. Where hops were searched, it then settled, step by step, into any lower minimum that it reaches with its charge kept, either over less than 0.2 eV or, if that minimum is no hop away, by a way no higher than its lowest hop. The film wasn't annealed about it. Only the ion F⁻ was searched, between the film's atoms or in the place of an O that it pushes out. The first starts lay within about 3.5 Å of the chosen O, and were followed wherever they relaxed to. A formation energy has the Fermi level at the same method's conduction edge, counts F from ½F₂ at rest, and has Kumagai and Oba's correction for a charge's images. The edges are from a 2×2×2 mesh through Γ. Electrons that spread over more than a quarter of the atoms are the band's, and give no value. Atoms' charges and spins, lengths and harmonic wavenumbers are r²SCAN's, the last with all but the defect's own atoms held. A free energy adds the ideal gases, those atoms' modes and an O₂'s spin states, less the chosen O's three modes for each O of the film that those atoms include or replace, and no other change in the film's vibrations or edges. To see whether the glass itself had relaxed, each of r²SCAN's forms was undone and relaxed, which can miss a gain. A form one hop away wasn't, and may include one. It's the end of a hop that was recorded, and others may end lower. In, Ga and Zn count as bonded to O, F or N within 2.65, 2.35 and 2.5 Å, and to Cl within 0.35 more. Two anions are bonded within 2.1 Å, or 2.3 with Cl. A metal's count of O leaves out an added O₂. Its bond to O is broken or made if it passes that length by 0.15 Å on both sides. Coordinates are in Å from the middle of the defect's anions, or from the O that has most of a lone hole, as are a form's distances to the chosen site and to other forms. The film's change leaves out any atom that is added or taken out, with its bonds.", "film's_making": "The film is modelled by 8 cubic, periodic and stoichiometric cells of 168 atoms, with no surface and no hydrogen of their own. A learned potential cooled each from a melt, at 10 K/ps from 1,900 to 700 K, in a swollen box that it then released, which left it less dense, with wider voids. r²SCAN relaxed the cells to zero pressure, though a cube keeps a shear stress of about 1 GPa, and aged them: it put a vacancy (neutral, and +2) or a proton at each O, or a hydride beside each metal atom, relaxed, undid that and relaxed again, and kept any form that was over 0.04 eV lower with no O–O or metal–metal bond. A wider search can still find lower ones. A sputtered or ALD film isn't made so, and its structure may differ.", "known_errors": "At 30 sites of ten such defects in three compositions, r²SCAN's search was repeated with up to twice the starts and other random shakes. Of their 55 forms, 51 kept their energy within 0.05 eV. The other four differed by 0.3 to 0.5 eV (20 to 35% of r²SCAN's mean gap), two each way, so a search can miss a lower form. In cells four times as large, relaxed again in r²SCAN at the lower cutoff and with no new search, 55 formation energies moved by 0.13 eV, and 39 levels by 0.12 (root mean squares; both about 9% of that gap). Those of charged added O, of two holes and of two trapped electrons moved by up to 0.5. At the same structures, 16 r²SCAN levels differed in VASP by 0.04 eV, and 47 formation energies by 0.08 (root mean squares; 3 and 6% of that gap).", "lab_check": "No energy or level of this defect in an amorphous film was compared with a measurement, so those and their trends with composition are unchecked. In crystals, the enthalpies of making ZnF₂ and GaF₃ from their metals' oxides and F₂, with O₂ given off, were compared with measured ones, at 298 K and with r²SCAN's harmonic modes. HSE06's were 2.5% off (0.05 eV for each F; a root mean square), within our bar of 0.2 eV, r²SCAN's and DD-PBE0's 3%, and HISS's 6%. HSE06's gap of amorphous InGaZnO₄ is 21% under measured ones, and DD-PBE0's and HISS's are 8 to 9% over.", "cell": {"atoms": "In24 Ga24 Zn24 O96", "side_Å": 13.43, "film's_density_g/cm³": 5.24}, "site": "cell 7, site 77, an O that was chosen at random, apart from its cell's others", "cell's_gap_eV": {"r²SCAN": 1.35, "HSE06": 2.48, "DD-PBE0": 3.72, "HISS": 3.36, "HSE06, relaxed": 2.5}, "calculated_static_permittivity_in_the_correction": 10.0, "charges": [{"charge": "−1", "starting_structures": "45", "it_is": "a fluoride ion", "its_anions": [{"atom": "F", "its_metals_(and_how_many_O_each_has)": "Zn at 1.94 Å (3 O), Ga at 2.02 Å (4 O)", "Bader_charge_e": -0.8}], "from_the_chosen_site_Å": 3.97, "film's_change": {"furthest_move": "Zn by 1.16 Å", "move_over_0.5_Å": "1 Zn and 1 O", "bonds_broken": "1 Zn–O", "bonds_made": "1 In–O"}, "atoms_within_3.5_Å_xyz": "F 0.00 0.00 0.00; Zn -1.78 0.77 0.11; Ga 0.83 -1.49 -1.08; O -0.82 -1.78 -1.83; O 1.16 -2.38 0.53; O 2.11 -0.43 -1.77; O -0.99 2.23 1.39; Zn 1.02 1.62 2.22; O 1.04 -0.32 2.83; O 2.10 2.10 0.72; Ga 2.08 -1.48 1.85; O -3.14 -0.48 0.77; In 3.18 0.79 -0.43; O -2.54 1.66 -1.42", "its_own_atoms'_wavenumbers_cm⁻¹": [416, 258, 162], "formation_energy_eV": {"r²SCAN": -3.22, "HSE06": -3.19, "DD-PBE0": -3.74, "HISS": -3.72}, "of_which_the_images'_correction_in_r²SCAN_eV": 0.1, "to_add_for_a_free_energy_eV": {"against": "1 bar of F₂", "100 °C": 0.32}}], "notes": ["At charge −1, relaxing in HSE06 led to another structure, with a move of 0.6 Å, so that has no value.", "At charge −1, the film doesn't go back once the defect is undone, but in r²SCAN stays 0.16 eV over where it began."], "note_on_the_runs": "A run of rough relaxations has up to four, with the time of all and the steps of the longest.", "run_times": ["rough r²SCAN relaxations of a search, in our DFT code, 13 runs (168 to 169 atoms): 244 to 1,190 s each on 4 vCPUs (AMD EPYC, Intel Xeon).", "relaxations with a learned potential, and not DFT (169 atoms): 10 s on one shared H100.", "r²SCAN relaxation and single point, in our DFT code, 2 runs (168 to 169 atoms): 387 to 507 s each on 8 vCPUs (Intel Xeon).", "single points in HSE06, DD-PBE0, HISS, with the search for lower states, in our DFT code (169 atoms): 47 s on one H100.", "HSE06 relaxation and single point, in our DFT code (169 atoms): 31 s on one H100.", "r²SCAN force constants by finite differences, in our DFT code, 2 runs (168 to 169 atoms): 263 to 333 s each on 8 vCPUs (AMD EPYC).", "the molecule F₂ in each method, with its modes, in our DFT code (2 atoms): 117 s on 8 vCPUs (AMD EPYC).", "rough r²SCAN relaxations of a search, in our DFT code (168 atoms): 51 s on 8 vCPUs (AMD EPYC).", "r²SCAN relaxation and single point, in our DFT code (168 atoms): 15 s on one H200.", "single points in HSE06, DD-PBE0, HISS, with the search for lower states, in our DFT code (168 atoms): 51 s on one H200.", "HSE06 relaxation and single point, in our DFT code (168 atoms): 26 s on one H200.", "single points in r²SCAN, HSE06, DD-PBE0, HISS, with the search for lower states, in our DFT code (168 atoms): 134 s on one H200.", "single points in HSE06, with the search for lower states, in our DFT code (168 atoms): 38 s on one H200."]}